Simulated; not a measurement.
{"formula": "Gd2Ag2TeSe3", "space_group": "Cm", "property": "band gap", "method": {"name": "HSE06, without phonons or spin–orbit coupling, but for the values that name the coupling", "program": "dft", "known_error": "In our tests on 80 compounds of Cu or Ag, HSE06 missed the measured gap by 0.35 eV on average, and was usually too narrow."}, "notes": ["Whether the gap is direct is judged in the zone of the magnetic cell, which is twice as large as the crystal's primitive cell and folds its bands.", "That is with the moments along c, and is only an estimate, since a magnet's band edges may be other states in the two methods.", "The remaining notes are on the crystal's structure and ground state.", "r²SCAN+rVV10 can choose the wrong magnetic order, or give one to a crystal that really has none."], "values": {"band_gap_eV": 1.52, "gap_type": "direct", "least_direct_gap_eV": 1.52, "band_gap_with_spin_orbit_eV": 1.49}, "structure": {"cell": {"a": 9.959, "b": 9.513, "c": 4.376, "beta": 91.2}, "sites": [["Ag", "4b", 0, 0.2483, 0], ["Gd", "2a", 0.2581, 0, 0.2375], ["Gd", "2a", 0.7341, 0, 0.8128], ["Te", "2a", 0.9532, 0, 0.3214], ["Se", "2a", 0.5446, 0, 0.2918], ["Se", "4b", 0.2483, 0.2009, 0.7483]], "relaxed_in": "r²SCAN+rVV10", "starting_structure": "a calculated one from the Open Quantum Materials Database"}, "ground_state": {"method": "r²SCAN+rVV10", "program": "dft", "energy_above_hull_meV_per_atom": 74, "band_gap_eV": 1.1, "band_gap_with_spin_orbit_eV": 1.07, "magnetic_order": "antiferromagnetic"}, "notes_on_the_results": {"notes": ["The gap with spin–orbit coupling is HSE06's, less the 0.03 eV that the coupling takes from the gap in r²SCAN+rVV10 on this structure."]}, "run_times": {"this_property": ["HSE06 single point with band energies (16 atoms, 3×3×3 k-mesh, bands at 7 k-points, spin-polarised): 2.0 min on 16 vCPUs (Intel Xeon).", "PBEsol+U single point (16 atoms, 8 k-points, spin-polarised): 22 s on 4 vCPUs (Intel Xeon).", "HSE06 single point (16 atoms, 3×3×3 k-mesh, spin-polarised): 2.2 min on 16 vCPUs (Intel Xeon).", "Together these used 70 vCPU-minutes."]}}